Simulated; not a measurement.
{"formula": "K2AgCu3F12", "space_group": "Cm", "property": "band gap", "method": {"name": "HSE06, without phonons or spin–orbit coupling", "program": "dft", "known_error": "In our tests HSE06 left no gap in two magnets that are measured to have one of about 1 eV or more."}, "notes": ["The calculation keeps the crystal's symmetry, so it could miss a gap that needs orbitals or charges to order, or atoms to pair.", "The remaining notes are on the crystal's structure and ground state.", "Without a U, r²SCAN can turn an insulating oxide or halide with moments into a metal.", "r²SCAN can give a metal moments that are too large, or that the real one lacks, and can choose the wrong order."], "structure": {"cell": {"a": 11.723, "b": 7.315, "c": 7.195, "beta": 124.19}, "sites": [["K", "2a", 0, 0, 0], ["K", "2a", 0.2115, 0, 0.7061], ["Ag", "2a", 0.6035, 0, 0.3535], ["Cu", "2a", 0.6052, 0, 0.8498], ["Cu", "4b", 0.355, 0.25, 0.3493], ["F", "2a", 0.2883, 0, 0.2986], ["F", "2a", 0.4676, 0, 0.8981], ["F", "2a", 0.7427, 0, 0.8004], ["F", "2a", 0.9225, 0, 0.4015], ["F", "4b", 0.0191, 0.3055, 0.6299], ["F", "4b", 0.1911, 0.3044, 0.0671], ["F", "4b", 0.2563, 0.2952, 0.4833], ["F", "4b", 0.4517, 0.2073, 0.2105]], "relaxed_in": "r²SCAN", "starting_structure": "a calculated one from the Alexandria database"}, "values": {"band_gap_eV": 0.0}, "ground_state": {"method": "r²SCAN", "program": "dft", "energy_above_hull_meV_per_atom": 8, "band_gap_eV": 0.0, "magnetic_order": "antiferromagnetic"}, "notes_on_the_results": {"notes": ["The bands touch, cross or nearly do, so any gap is under 0.05 eV.", "The band edges aren't followed once the gap has closed, so how far the bands overlap or have crossed is unknown.", "The remaining notes are on the crystal's structure and ground state.", "The crystal's relaxation began in space group R-3m with 18 atoms in the primitive cell, and didn't keep that symmetry.", "The ground state's Fermi level lies about 0.5 eV above a gap of about 0.5 eV, with 2 electrons between them for every 36 atoms."]}, "run_times": {"this_property": ["HSE06 single point with band energies, 2 runs (36 atoms, 30 k-points, bands at 6 k-points, spin-polarised): 2.3 to 3.0 min each on 32 vCPUs (Intel Xeon).", "PBEsol+U single point, 6 runs (36 atoms, 9 k-points, spin-polarised): 26 to 76 s each on 4 vCPUs (Intel Xeon), summing to 4.6 min.", "PBEsol+U search for the lowest filling of the orbitals (36 atoms, 9 k-points, spin-polarised, light settings): 77 s on 4 vCPUs (Intel Xeon).", "Together these used 3.2 vCPU-hours."]}}